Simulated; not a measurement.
{"formula": "C7H7NO6Sr", "space_group": "P-1", "property": "point defect", "of": {"defect": "O vacancy", "site": ["O", "2i", 0.3518, 0.8509, 0.4703]}, "method": {"name": "DD-RSH-CAM supercell at one k-point, with the atoms held where r²SCAN+rVV10 left them after a search in PBEsol, and corrected for its size", "program": "VASP 6.6.1, with our DFT code for the band gap and the permittivities, and pydefect 0.10.1 for the correction", "known_error": "Seven anion vacancies' levels were 0.2 eV from measured ones on average."}, "notes": ["Only the nearest neighbours are listed, so longer bonds may be left out.", "In our tests on nine oxides of Zn, Cd or main-group metals, DD-RSH-CAM's gap was always wider than the measured one, by 0.7 eV on average. So this gap may be too wide, and levels may lie nearer one edge or both than is given.", "The remaining notes are on the crystal's structure and ground state.", "The gap in r²SCAN+rVV10 is typically 20 to 30% too narrow, by our tests."], "caution": "Some of these results are doubtful; see the notes after them.", "structure": {"cell": {"a": 7.656, "b": 7.966, "c": 8.036, "alpha": 88.43, "beta": 71.37, "gamma": 72.68}, "sites": [["Sr", "2i", 0.1929, 0.151, 0.369], ["C", "2i", 0.1304, 0.872, 0.1738], ["C", "2i", 0.1762, 0.6948, 0.0844], ["C", "2i", 0.1825, 0.6757, 0.9114], ["C", "2i", 0.2108, 0.4854, 0.6554], ["C", "2i", 0.211, 0.5436, 0.1752], ["C", "2i", 0.2239, 0.5077, 0.8353], ["C", "2i", 0.2608, 0.3639, 0.9358], ["O", "2i", 0.0275, 0.9023, 0.3335], ["O", "2i", 0.1325, 0.6229, 0.5915], ["O", "2i", 0.201, 0.9846, 0.0864], ["O", "2i", 0.2743, 0.3331, 0.5788], ["O", "2i", 0.3518, 0.8509, 0.4703], ["O", "2i", 0.4445, 0.9351, 0.7574], ["N", "2i", 0.2533, 0.3809, 0.1033], ["H", "2i", 0.1478, 0.7902, 0.8385], ["H", "2i", 0.2021, 0.5553, 0.3124], ["H", "2i", 0.2924, 0.2313, 0.8803], ["H", "2i", 0.2794, 0.7664, 0.5071], ["H", "2i", 0.3558, 0.9411, 0.8785], ["H", "2i", 0.3782, 0.9192, 0.6766], ["H", "2i", 0.4899, 0.7836, 0.4284]], "relaxed_in": "r²SCAN+rVV10", "starting_structure": "a measured one from the Crystallography Open Database"}, "values": {"host_band_gap_eV": 6.73, "stable_charges": [2, 0], "transition_levels": [{"charges": "+2/0", "above_valence_band_eV": 3.32, "below_conduction_band_eV": 3.4}]}, "ground_state": {"method": "r²SCAN+rVV10", "program": "our DFT code", "energy_above_hull_meV_per_atom": 145, "magnetic_order": "none"}, "notes_on_the_results": {"notes": ["Charges from +2 to −2 were calculated, in a supercell of 88 atoms whose images lie 9.2 Å apart. There, at one mean-value k-point, away from Γ, VASP relaxed 17 defect structures with PBEsol, and then, with r²SCAN+rVV10, the best at each charge that the defect held. A relaxation stops, often at its first step in the second functional, once it is predicted to gain under 4 meV more in the first or 8 meV in the second, and that gain is counted. One that runs out of steps may have up to 50 meV left. The size correction (after Kumagai and Oba) uses a static permittivity of 3.7 to 5.4 by axis. Of three sites it is on the one that is lowest at a charge of 0, by 1.42 and 1.46 eV in PBEsol. Its other charges were started only there, and on another site its levels may differ. Of the six sites that O has, only three were calculated.", "VASP then ran DD-RSH-CAM on three of the defect's structures and on the perfect cell, with the atoms held. Those are the states that were stable in r²SCAN or might become so, and the hybrid hasn't tested any other charge. The valence-band top is the perfect cell's highest level, moved by r²SCAN's step from its k-point to the true top, and the gap of 6.7 eV is DD-RSH-CAM's by our DFT code. DD-RSH-CAM's share of exact exchange falls from 100% at short range to 37% at long range, which is the inverse of the crystal's electronic permittivity, and is half way between at 0.4 Å.", "As the Fermi level rises through the gap, the defect's charge goes from +2 to 0. (+2/0) lies 3.32 eV above the valence-band top and 3.40 eV below the conduction-band bottom. It takes more than one electron at once (negative U), and there the charge +1 lies 0.89 eV higher. No negative state was found to be stable in the gap.", "Counting from the valence-band top, the study from r²SCAN+rVV10's energies, in HSE06's gap of 4.8 eV, has (+2/0) at 2.10 eV. That puts (+2/0) 2.67 eV below HSE06's conduction-band bottom.", "At a charge of 0, its 2 nearest H (at first 0.98 Å away) move about 0.45 Å inwards, and two H have formed a bond of 0.75 Å. At a charge of +2, one O atom nearby moves 1.4 Å, to lie between two empty sites, and then has 1 H at 0.99 Å, and 4 atoms have between them formed 2 H–O bonds of 0.99 to 1.04 Å.", "At a charge of +2, DD-RSH-CAM leaves a force of 1.9 eV/Å, net of any in the perfect cell, on an atom, so that state might gain up to some tenths of an eV by relaxing."]}, "run_times": {"this_property": ["Our DFT code, r²SCAN DFPT permittivity and Born charges with their ground state (44 atoms, 3×3×3 k-mesh, further k-points of its own for the field's response): 23 s on 16 vCPUs (Intel Xeon).", "Our DFT code, RPA@r²SCAN dielectric matrix at one q-point with its ground state (44 atoms, 1 k-point, 1,844 empty bands, 150 eV screening cutoff): 37 s on 16 vCPUs (Intel Xeon).", "Our DFT code, DD-RSH-CAM single point (44 atoms, 12 k-points): 1.7 min on 16 vCPUs (Intel Xeon).", "Our DFT code, DD-RSH-CAM's screened stand-in single point with band energies (44 atoms, 12 k-points, bands at 5 k-points): 7.4 min on 16 vCPUs (Intel Xeon).", "Our DFT code, r²SCAN single point, 2 runs (44 atoms): 8 s (3×3×3 k-mesh) and 19 s (96 k-points) on 16 vCPUs (AMD EPYC).", "Our DFT code, r²SCAN single point with band energies, 3 runs (44 atoms, 3×3×3 k-mesh): from 11 s (bands at 15 k-points) to 22 s (bands at 124 k-points) on 16 vCPUs (AMD EPYC), summing to 50 s.", "Our DFT code, HSE06 single point with band energies (44 atoms, 12 k-points, bands at 5 k-points): 4.3 min on 16 vCPUs (Intel Xeon).", "Our DFT code, r²SCAN single point with band energies (44 atoms, 48 k-points, bands at 4 k-points): 18 s on 16 vCPUs (Intel Xeon).", "Our DFT code, r²SCAN DFPT Γ-point phonons, permittivity and Born charges with their ground state (44 atoms, 3×3×3 k-mesh, further k-points of its own for the field's response): 2.6 min on 16 vCPUs (Intel Xeon).", "pydefect, finite-size charge corrections, 16 runs: 2 to 3 s each on 4 vCPUs (AMD EPYC), summing to 35 s.", "Its runs, timed or not, include those on the perfect crystal, and the semilocal search for the defect's structures."]}}